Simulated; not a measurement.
{"formula": "LiC5H3O2N4·2H2O", "space_group": "P1", "property": "band gap under pressure", "method": {"name": "r²SCAN+rVV10, from cells of slightly less and more volume with the shape and atoms relaxed, at 0 K", "program": "dft", "known_error": "In our tests of r²SCAN on nine mostly stiff crystals without moments, the gap's dE/d ln V was on average 1.0 eV from the measured one and its dE/dP 7 meV per GPa, though a soft crystal's error per GPa can be many times that."}, "notes": ["Its molecules, chains or layers are only weakly bound to one another, so the modulus, and any slope per GPa, is rough.", "The remaining notes are on the crystal's structure and ground state.", "The gap in r²SCAN+rVV10 is typically 20 to 30% too narrow, by our tests."], "caution": "Some of these results are doubtful; see the notes after them.", "values": {"gap_slope_with_pressure_meV_per_GPa": -100, "gap_slope_with_log_volume_eV": 1.94, "least_direct_gap_slope_with_log_volume_eV": null, "hydrostatic_bulk_modulus_GPa": 19.4}, "structure": {"cell": {"a": 4.434, "b": 5.44, "c": 8.351, "alpha": 105.48, "beta": 103.2, "gamma": 94.7}, "sites": [["Li", "1a", -0.0038, 0.0018, 0.0005], ["C", "1a", 0.1162, 0.6483, 0.5011], ["C", "1a", 0.2314, 0.6192, 0.7643], ["C", "1a", 0.7942, 0.9838, 0.5326], ["C", "1a", 0.93, 0.7681, 0.264], ["C", "1a", 0.9769, 0.822, 0.6062], ["O", "1a", 0.3772, 0.2153, 0.166], ["O", "1a", 0.6456, 0.1468, 0.6044], ["O", "1a", 0.7402, 0.2554, 0.9455], ["O", "1a", 0.8858, 0.7556, 0.1067], ["N", "1a", 0.0528, 0.8007, 0.7713], ["N", "1a", 0.1019, 0.6138, 0.3342], ["N", "1a", 0.2767, 0.5209, 0.6047], ["N", "1a", 0.7877, 0.9469, 0.3617], ["H", "1a", 0.3025, 0.3752, 0.2219], ["H", "1a", 0.3364, 0.5517, 0.8715], ["H", "1a", 0.4111, 0.3791, 0.5733], ["H", "1a", 0.4986, 0.2528, 0.0886], ["H", "1a", 0.6471, 0.0503, 0.2973], ["H", "1a", 0.6917, 0.2129, 0.8187], ["H", "1a", 0.8249, 0.4414, 0.993]], "relaxed_in": "r²SCAN+rVV10", "starting_structure": "a measured one from the Crystallography Open Database"}, "ground_state": {"method": "r²SCAN+rVV10", "program": "dft", "energy_above_hull_meV_per_atom": 81, "band_gap_eV": 3.5, "magnetic_order": "none"}, "notes_on_the_results": {"notes": ["With 2% less and more volume (steps of 0.02 in ln V), and the shape and atoms relaxed, the pressure changes by +0.41 and −0.36 GPa, which is a bulk modulus of 19.4 GPa. Each 1% of volume changes a by 0.74%, b by −0.12% and c by 0.01%, and the angles too.", "The r²SCAN+rVV10 gap changes by −38 meV when squeezed and by +40 meV when stretched, so dE/d ln V is 1.94 eV and dE/dP is −100.4 meV per GPa.", "The least direct gap changes by −1 meV when squeezed and by +9 meV when stretched. Those make no single slope. The squeezed side alone gives a dE/d ln V of 0.05 eV and the stretched side 0.46, and neither counts as a result.", "The remaining notes are on the crystal's structure and ground state.", "Its volume ends 5% smaller than in the measured structure from which it began. The calculation leaves out thermal and zero-point expansion."]}, "run_times": {"this_property": ["r²SCAN+rVV10 relaxation in a fixed cell, 11 runs (21 atoms, 216 k-points): from 16 s (1 step) to 60 s (7 steps) on 16 vCPUs (AMD EPYC), summing to 7.0 min.", "r²SCAN+rVV10 single point with band energies, 3 runs (21 atoms, bands at 108 k-points): from 10 s (72 k-points) to 16 s (60 k-points) on 16 vCPUs (AMD EPYC), summing to 37 s.", "Together these used 2.0 vCPU-hours."]}}